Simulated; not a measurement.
{"formula": "B4C", "space_group": "Cm", "property": "a dopant's or impurity's charge states, levels and formation energy", "of": {"defect": "interstitial H"}, "series": ["Guests between the atoms in B4C (Cm)", "H between the atoms in different crystals"], "results": {"r²SCAN": {"method": {"name": "r²SCAN supercell at one k-point, searched from several starting structures in PBEsol, corrected for its size, and set against HSE06's band edges, with the energies of the states that are stable or nearly so from a larger supercell of 315 atoms", "program": "VASP 6.6.1 for the supercells and the alignment of the band edges, and our DFT code for the host's permittivities, gap in HSE06 and competing phases, with our own scripts for the search, the relaxations and the size correction", "known_error": "As it's run here, 10 levels of interstitial hydrogen were 0.07 eV from measured ones on average, or 25% of their mean depth, and mostly too deep. The tests of the method as it's run here weren't blind: the calculation, and our rules for which values count, were refined after results on those cases had been seen, though nothing was fitted to them. With earlier builds and no larger supercell, a blind test passed our mark on hydrogen in eight semiconductors, whose depths were 0.07 eV from measured ones on average (17% of the mean depth). In wide gaps hydrogen came out deep where a shallow state is also seen. Formation energies were checked only for 8 interstitial 3d metals in Si, and were 0.43 eV (16%) from measured ones on average, and mostly too low.", "formation_energies": "They are VASP's, all lowered by 0.01 eV, which is our DFT code's difference from it on single points at a charge of +1, each with its own elements. That is because VASP's PAW files here are lighter."}, "values": {"host_band_gap_in_HSE06_eV": 3.8, "stable_charges": [1, -1], "transition_levels": [{"charges": "+1/-1", "above_valence_band_eV": 2.34, "below_conduction_band_eV": 1.46}], "formation_energy_with_fermi_level_at_valence_band_top_eV": {"+1": 0.53, "0": 3.51, "-1": 5.21}, "formation_energy_with_fermi_level_in_mid_gap_eV": 2.42, "growth_for_these_energies": {"favours_the_defect": "most", "chemical_potentials_from_elements_at_0_K_eV": {"H": -0.71}, "in_equilibrium_with": ["H₂ gas at 1000 K and 1 bar"]}}, "bader_charges": {"method": "Bader's partition of r²SCAN's density in our DFT code, on VASP's structures and spins, in units of e. They are usually much smaller than formal charges.", "by_the_cell's_charge": {"+1": {"guest": -0.7, "nearest_neighbours": [{"element": "B", "count": 2, "mean_charge": 0.13, "in_the_perfect_crystal": 0.2}]}, "−1": {"guest": -0.66, "nearest_neighbours": [{"element": "B", "count": 1, "mean_charge": 1.99, "in_the_perfect_crystal": 2.09}]}}}, "second_code": {"method": "Our DFT code repeated the stable states in r²SCAN as single points on VASP's structures and spins, with its own PAW files and its own energies of the elements. It then searched each for a lower electronic state, with the spin free and the atoms held. The structures, the band edges, any change in a larger supercell and any hydrogen-like estimate are taken from the first calculation, so those aren't checked.", "levels_above_valence_band": {"(+1/−1)": {"VASP_eV": 2.34, "dft_eV": 2.33, "difference_as_percent_of_the_gap": -0.4}}, "formation_energy_from_the_elements_in_mid_gap": {"VASP_eV": 1.72, "dft_eV": 1.72, "difference_as_percent": -0.4}, "search_by_charge": {"+1": "It found no state more than 0.05 eV lower.", "−1": "It found no state more than 0.05 eV lower."}}}, "HSE06": {"method": {"name": "HSE06 supercell at one k-point, with the atoms relaxed from where r²SCAN left them after a search in PBEsol, and corrected for its size, with r²SCAN's changes of energy in a larger supercell of 315 atoms", "program": "Our DFT code, after the semilocal runs in VASP 6.6.1, with our own scripts for the search, the relaxations and the size correction", "known_error": "As it's run here, 10 levels of interstitial hydrogen were 0.06 eV from measured ones on average, or 23% of their mean depth. The tests of the method as it's run here weren't blind: the calculation, and our rules for which values count, were refined after results on those cases had been seen, though nothing was fitted to them. With an earlier build of VASP, no larger supercell and the atoms held, a blind test passed our mark on hydrogen in eight semiconductors, whose depths were 0.09 eV from measured ones on average (20% of the mean depth). In wide gaps hydrogen came out deep where a shallow state is also seen."}, "values": {"host_band_gap_eV": 3.81, "stable_charges": [1, -1], "transition_levels": [{"charges": "+1/-1", "above_valence_band_eV": 2.25, "below_conduction_band_eV": 1.56}]}, "second_code": {"method": "For a random sample, VASP repeated this study in HSE06 with its own PAW files, from the same structures of r²SCAN's, which it relaxed. It shares the host's gap, the step from the supercell's k-point to the valence-band top, the permittivity and r²SCAN's changes in a larger supercell. It tried only the spins that r²SCAN had, and made no search for a lower state.", "levels_above_valence_band": {"(+1/−1)": {"dft_eV": 2.25, "VASP_eV": 2.25, "difference_as_percent_of_the_gap": 0.1}}, "formation_energy_from_the_elements_in_mid_gap": {"dft_eV": 1.76, "VASP_eV": 1.77, "difference_as_percent": 0.2}}}, "DD-RSH-CAM": {"method": {"name": "DD-RSH-CAM supercell at one k-point, with the atoms relaxed from where r²SCAN left them after a search in PBEsol, and corrected for its size, with r²SCAN's changes of energy in a larger supercell of 315 atoms", "program": "Our DFT code, after the semilocal runs in VASP 6.6.1, with our own scripts for the search, the relaxations and the size correction", "known_error": "As it's run here, 10 levels of interstitial hydrogen were 0.18 eV from measured ones on average, or 67% of their mean depth, and mostly too deep. We count that as a miss. The tests of the method as it's run here weren't blind: the calculation, and our rules for which values count, were refined after results on those cases had been seen, though nothing was fitted to them. With an earlier build of VASP, no larger supercell and the atoms held, a blind test passed our mark on hydrogen in eight semiconductors, whose depths were 0.13 eV from measured ones on average (29% of the mean depth). In wide gaps hydrogen came out deep where a shallow state is also seen."}, "values": {"host_band_gap_eV": 4.02, "stable_charges": [1, -1], "transition_levels": [{"charges": "+1/-1", "above_valence_band_eV": 2.33, "below_conduction_band_eV": 1.68}]}, "second_code": {"method": "For a random sample, VASP repeated this study in DD-RSH-CAM with its own PAW files, from the same structures of r²SCAN's, which it relaxed. It shares the host's gap, the step from the supercell's k-point to the valence-band top, the permittivity and r²SCAN's changes in a larger supercell. It tried only the spins that r²SCAN had, and made no search for a lower state.", "levels_above_valence_band": {"(+1/−1)": {"dft_eV": 2.33, "VASP_eV": 2.34, "difference_as_percent_of_the_gap": 0.2}}}}}, "agreement": "The functionals r²SCAN, HSE06 and DD-RSH-CAM agree that this defect can turn positive (a donor level) or negative (an acceptor level), and that it is stable at a charge of +1 and −1. A level counts here however deep it is, and needn't dope the crystal. The one level that can be compared is (+1/−1): r²SCAN, HSE06 and DD-RSH-CAM put it 62%, 59% and 58% of the way up their gaps, and differ by 4% of the gap. These results aren't independent: the hybrids start from r²SCAN's structures and spins, or from each other's, and try no other charge, and r²SCAN takes HSE06's band edges.", "formation_energy_from_the_elements_in_mid_gap": {"about": "The guest comes from its element at 0 K, and any atom that it replaces returns to its own, so no compound limits their chemical potentials. The Fermi level is in the middle of HSE06's gap, and each method has its own lowest charge there. The elements have r²SCAN's structures and magnetic orders in each method, but for weak moments and moves worth under 0.05 eV, and any change that r²SCAN found in a larger supercell is added in each. Unless it's noted otherwise, the r²SCAN and rev-vdW-DF2 values are VASP's, shifted by our DFT code's difference from it on single points in r²SCAN. The HSE06 value comes from the same code and supercells as its levels, with no dispersion forces. The rev-vdW-DF2 value comes from single points in VASP on r²SCAN's structures and spins, at each charge within 0.5 eV of the lowest in r²SCAN. HSE06's and rev-vdW-DF2's formation energies haven't been checked against measurements.", "r²SCAN": {"program": "VASP, shifted towards our DFT code", "charge": 1, "energy_eV": 1.72}, "HSE06": {"program": "our DFT code", "charge": 1, "energy_eV": 1.76, "by_charge_with_fermi_level_at_valence_band_top_eV": {"+1": -0.14, "−1": 4.36}}, "rev-vdW-DF2": {"program": "VASP, shifted towards our DFT code", "charge": 1, "energy_eV": 1.8}, "agreement": {"on_the_sign": "they agree", "spread_eV": 0.08, "spread_as_percent_of_the_mean_size": 5}}, "explaining_quantities": {"about": "These are for the first supercell, and the charges that came out stable, except those whose energy is only an estimate. Each functional relaxes from the last one's structure, and stops once it's predicted to gain under 8 meV more (16 in r²SCAN, after its first step), so distances may be a few hundredths of an Å off its own minimum, or still the last one's. One k-point can split bonds that should be equal, by as much as 6% for a soft centre in a narrow gap, and so a splitting of that size doesn't show a real distortion. A guest's move off its site may be false too. Orbitals are Kohn–Sham ones at the supercell's one k-point, which misses the band edges, and count from that functional's own valence-band top with no correction for the cell's charge, so they aren't transition levels. The nearest atoms needn't all be bonded.", "host_band_edges_on_r²SCAN's_structure_with_the_mean_potentials_aligned": {"r²SCAN": {"valence_band_top_eV": 0.0, "conduction_band_bottom_eV": 3.24}, "HSE06": {"valence_band_top_eV": -0.43, "conduction_band_bottom_eV": 3.37}}, "host_static_permittivity_in_r²SCAN_principal_values": [7.3, 8.0, 8.2], "r²SCAN": {"moments_and_shares": "within VASP's atomic spheres", "by_charge": {"+1": {"nearest_atoms_Å": {"B": [1.25, 1.27, 2.0, 2.17]}, "largest_move_of_a_host_atom_Å": 0.17, "the_cell's_moment_μB": 0, "highest_filled_orbital": {"eV": -0.41, "percent_on_the_guest": 0}, "lowest_empty_orbital": {"eV": 3.39, "percent_on_the_guest": 0}}, "-1": {"nearest_atoms_Å": {"B": [1.16, 1.89, 1.9, 2.0]}, "largest_move_of_a_host_atom_Å": 0.37, "the_cell's_moment_μB": 0, "highest_filled_orbital": {"eV": 0.76, "percent_on_the_guest": 21}, "lowest_empty_orbital": {"eV": 3.51, "percent_on_the_guest": 0}}}}, "HSE06": {"moments_and_shares": "Hirshfeld's and Voronoi's, in our DFT code", "by_charge": {"+1": {"nearest_atoms_Å": {"B": [1.24, 1.26, 2.01, 2.18]}, "largest_move_of_a_host_atom_Å": 0.18, "the_cell's_moment_μB": 0, "highest_filled_orbital": {"eV": -0.51, "percent_on_the_guest": 0}, "lowest_empty_orbital": {"eV": 3.97, "percent_on_the_guest": 1}}, "-1": {"nearest_atoms_Å": {"B": [1.15, 1.89, 1.91, 2.0]}, "largest_move_of_a_host_atom_Å": 0.37, "the_cell's_moment_μB": 0, "highest_filled_orbital": {"eV": 0.72, "percent_on_the_guest": 23}, "lowest_empty_orbital": {"eV": 4.09, "percent_on_the_guest": 0}}}}, "DD-RSH-CAM": {"moments_and_shares": "Hirshfeld's and Voronoi's, in our DFT code", "by_charge": {"+1": {"nearest_atoms_Å": {"B": [1.24, 1.26, 2.01, 2.18]}, "largest_move_of_a_host_atom_Å": 0.18, "the_cell's_moment_μB": 0, "highest_filled_orbital": {"eV": -0.51, "percent_on_the_guest": 0}, "lowest_empty_orbital": {"eV": 4.18, "percent_on_the_guest": 1}}, "-1": {"nearest_atoms_Å": {"B": [1.15, 1.89, 1.9, 2.0]}, "largest_move_of_a_host_atom_Å": 0.37, "the_cell's_moment_μB": 0, "highest_filled_orbital": {"eV": 0.65, "percent_on_the_guest": 23}, "lowest_empty_orbital": {"eV": 4.29, "percent_on_the_guest": 0}}}}}, "structure": {"host": {"relaxed_in": "r²SCAN", "relaxed_by": "our DFT code", "cell": {"a": 8.752, "b": 5.594, "c": 5.045, "beta": 118.81}, "sites": [["B", "2a", 0, 0, 0], ["B", "2a", 0.1853, 0, 0.6569], ["B", "2a", 0.3835, 0, 0.6313], ["B", "2a", 0.694, 0, 0.8085], ["B", "4b", 0.0249, 0.1624, 0.324], ["B", "4b", 0.1327, 0.2567, 0.1186], ["B", "4b", 0.251, 0.2543, 0.5142], ["B", "4b", 0.3567, 0.1609, 0.3041], ["C", "2a", 0.1965, 0, 0.9944], ["C", "2a", 0.5729, 0, 0.9234], ["C", "2a", 0.8176, 0, 0.701]], "starting_structure": "a calculated one from the Alexandria database"}, "defect_in_r²SCAN": {"supercell_vectors_Å": [[-4.862, 0.0, 8.841], [-8.752, -5.594, 0.0], [8.752, -5.594, 0.0]], "the_16_nearest_atoms_from_the_guest_by_charge_Å": {"+1": [["B", -1.21, 0.08, 0.29], ["B", 0.48, -1.1, 0.4], ["B", 1.86, -0.52, -0.52], ["B", -1.12, 1.83, 0.32], ["C", -1.78, 0.9, -1.08], ["B", 1.91, -0.51, 1.25], ["C", 1.74, 0.86, -1.36], ["B", 0.95, -1.96, -1.06], ["B", -1.66, 0.9, 1.78], ["B", -2.62, -0.57, -0.53], ["B", 0.66, 0.89, 2.58], ["B", 0.34, 2.77, 0.4], ["B", -2.52, -0.56, 1.25], ["B", 0.96, -1.93, 1.9], ["B", -1.02, 0.88, -2.55], ["B", 1.78, 2.23, -0.5]], "-1": [["B", 0.27, -0.01, 1.12], ["B", -1.47, 0.91, -0.75], ["B", -1.47, -0.93, -0.75], ["B", -0.01, 1.89, -0.65], ["B", -0.01, -1.9, -0.65], ["C", 1.75, -0.01, 1.04], ["B", 1.58, 1.35, 0.2], ["B", 1.57, -1.36, 0.2], ["B", -2.04, -0.01, 0.74], ["C", -1.01, -0.01, 1.96], ["B", 1.46, 1.36, -1.55], ["B", 1.45, -1.37, -1.55], ["C", 1.4, -0.01, -2.42], ["B", 0.6, 2.77, 0.82], ["C", -2.09, -0.01, -2.11], ["B", 0.61, -2.79, 0.82]]}}}, "notes": {"on all the methods": ["Charges from +1 to −1 were calculated, in a supercell of 120 atoms whose images lie 10.1 Å apart. There, at one mean-value k-point, away from Γ, VASP relaxed 61 defect structures with PBEsol, and then, with r²SCAN, the best at each charge that the defect held. A relaxation stops, often at its first step in the second functional, once it is predicted to gain under 4 meV more in the first or 8 meV in the second (16 after its first step), and that gain is counted. One that runs out of steps may have up to 50 meV left. The size correction (after Kumagai and Oba) uses a static permittivity of 7.3 to 8.2 by axis. Of the structures in PBEsol, 24 began from random places, at charges of +1 and −1. Where PBEsol left other forms near the best there, the lowest few were relaxed in r²SCAN too. Last, three in PBEsol began from the best structure of a nearby charge. That stage found no clearly lower state that is counted.", "Only its likeliest places and some random ones were calculated, so a lower one may have been missed.", "Only the nearest neighbours are listed, so longer bonds may be left out.", "Every value leaves out spin–orbit coupling, which in r²SCAN hardly changes the host's gap.", "The host was relaxed with its symmetry kept. On a coarser k-mesh that both codes took, VASP's gap with the supercell's PAW files differs from our DFT code's in HSE06 by −0.003 eV (−0.1%), and in DD-RSH-CAM by −0.001 eV (+0.0%).", "DD-RSH-CAM's share of exact exchange comes from the electronic permittivity in r²SCAN, and wasn't made self-consistent. Fitted to the screening in the random-phase approximation on r²SCAN's bands, its inverse range is 1.51 Å⁻¹.", "The search can still miss a lower structure. In 91 settled defects of a random sample, twelve further random starting structures at each charge that they held lowered the least energy at some Fermi level by over 0.1 eV in 11, in r²SCAN's first supercell. The median of those falls was 0.4 eV (17% of the gap), and the largest 1.9 eV. Counting unstable charges too, 27 of 424 states fell by over 0.1 eV. This record's values include no such further random structures.", "To scale any error here, 0.1 eV is 2.6% of this crystal's gap in HSE06. The tests and other runs of ours that the methods' notes cite mostly used earlier builds of the programs."], "on r²SCAN": ["Aligned by the mean electrostatic potential, HSE06's valence-band top lies 0.43 eV below r²SCAN's, and its conduction-band bottom 0.13 eV above r²SCAN's, whose gap is 3.24 eV with the supercell's settings. Unless it is said below, a deep level stays put while those edges move, so its depth changes by that edge's shift.", "With r²SCAN, VASP also relaxed the states that are stable or nearly so in a larger supercell, of 315 atoms whose images lie 13.3 Å apart, and corrected them likewise. That changed their energies by 0.00 eV at +1, +0.01 eV at 0 and +0.06 eV at −1. The results include those changes, while the structures are the first cell's. Any other charge takes the change of the nearest one that was repeated. Counting from the valence-band top, the first cell alone gave (+1/−1) at 2.31 eV.", "The level (+1/−1) takes more than one electron at once (negative U), and there the charge 0 lies 0.64 eV higher.", "At a charge of +1, it has 2 B at 1.26 Å. At a charge of −1, it has 1 B at 1.16 Å.", "H₂ is taken as no richer than at 1000 K and 1 bar, and all else is at 0 K.", "HSE06 often makes so wide a gap too narrow, by a few tenths of an eV or, in the widest, by over 2 eV, so levels may lie further from one edge or both than is given, and one just inside the true gap may be missed. The edges' error also passes into the formation energies of charged states, and of those with a shallow or localised carrier.", "The chemical potentials rest on energies at 0 K in r²SCAN, by our DFT code, of the elements, the host and any competing phases, each relaxed within its symmetry and searched for lower magnetic states in small cells. Those phases were picked from lists of known and predicted crystals by earlier calculations and learned potentials' estimates, so one may have been missed. Unmeasured cells that seem to be only the host with a little of the guest weren't counted."], "on HSE06": ["Our DFT code then relaxed the perfect cell and three of the defect's structures in HSE06, on the same lattice. The perfect cell's atoms hardly moved. The valence-band top and the gap of 3.81 eV are HSE06's by our DFT code for the crystal's own cell, whose atoms were relaxed likewise, but on a k-mesh and with its symmetry kept. That widened the gap by 0.01 eV.", "At each structure's end our DFT code searched for a lower electronic state, with the net spin free. The atoms were held in that search, so it can miss a state that is lower only once they have moved. For the states that count it found none more than 0.03 eV lower.", "With r²SCAN, VASP also relaxed the states that are stable or nearly so in a larger supercell, of 315 atoms whose images lie 13.3 Å apart, and corrected them likewise. That changed their energies by 0.00 eV at +1, +0.01 eV at 0 and +0.06 eV at −1. HSE06 wasn't run in that cell, and its energies at those charges are given the same changes. Any other charge takes the change of the nearest one that was repeated.", "As the Fermi level rises through the gap, the defect's charge goes from +1 to −1. (+1/−1) lies 2.25 eV above the valence-band top and 1.56 eV below the conduction-band bottom. It takes more than one electron at once (negative U), and there the charge 0 lies 0.70 eV higher.", "Counting from the valence-band top, the study from r²SCAN's energies, in HSE06's gap of 3.80 eV on r²SCAN's structure, has (+1/−1) at 2.34 eV.", "At a charge of +1, it has 2 B at 1.25 Å. At a charge of −1, it has 1 B at 1.15 Å.", "The defect's own relaxation in HSE06 gained 0.01 eV at +1, 0.00 eV at 0 and 0.01 eV at −1.", "From H₂ gas at 1000 K and 1 bar, whatever else that would form, H⁺ costs 0.57 eV with the Fermi level at the valence-band top.", "HSE06 often makes so wide a gap too narrow, by a few tenths of an eV or, in the widest, by over 2 eV, so levels may lie further from one edge or both than is given, and one just inside the true gap may be missed."], "on DD-RSH-CAM": ["Our DFT code then relaxed the perfect cell and three of the defect's structures in DD-RSH-CAM, on the same lattice. The perfect cell's atoms hardly moved. The valence-band top and the gap of 4.02 eV are DD-RSH-CAM's by our DFT code for the crystal's own cell, whose atoms were relaxed likewise, but on a k-mesh and with its symmetry kept. That narrowed the gap by 0.01 eV. DD-RSH-CAM's share of exact exchange falls from 100% at short range to 15% at long range, which is the inverse of the crystal's electronic permittivity, and is half way between at 0.3 Å.", "At each structure's end our DFT code searched for a lower electronic state, with the net spin free. The atoms were held in that search, so it can miss a state that is lower only once they have moved. For the states that count it found none more than 0.03 eV lower.", "With r²SCAN, VASP also relaxed the states that are stable or nearly so in a larger supercell, of 315 atoms whose images lie 13.3 Å apart, and corrected them likewise. That changed their energies by 0.00 eV at +1, +0.01 eV at 0 and +0.06 eV at −1. DD-RSH-CAM wasn't run in that cell, and its energies at those charges are given the same changes. Any other charge takes the change of the nearest one that was repeated.", "As the Fermi level rises through the gap, the defect's charge goes from +1 to −1. (+1/−1) lies 2.33 eV above the valence-band top and 1.68 eV below the conduction-band bottom. It takes more than one electron at once (negative U), and there the charge 0 lies 0.70 eV higher.", "Counting from the valence-band top, the study from r²SCAN's energies, in HSE06's gap of 3.8 eV, has (+1/−1) at 2.34 eV. That puts (+1/−1) 1.46 eV below HSE06's conduction-band bottom.", "At a charge of +1, it has 2 B at 1.25 Å. At a charge of −1, it has 1 B at 1.15 Å.", "The defect's own relaxation in DD-RSH-CAM gained 0.01 eV at +1, 0.00 eV at 0 and 0.00 eV at −1.", "From H₂ gas at 1000 K and 1 bar, whatever else that would form, H⁺ costs 0.49 eV with the Fermi level at the valence-band top."]}, "run_times": ["HSE06 single point, with a search for lower states, in our DFT code (120 atoms): 11 s on one H200.", "HSE06 relaxation, with a search for lower states, in our DFT code, 4 runs (120 to 121 atoms): 13 to 19 s each on one H200.", "HSE06 band edges of the host in our DFT code, 2 runs (15 atoms): 22 to 37 s each on 16 vCPUs (AMD EPYC).", "HSE06 relaxation of the host's own cell in our DFT code (15 atoms): 28 s on 8 vCPUs (AMD EPYC).", "DD-RSH-CAM single point, with a search for lower states, in our DFT code (120 atoms): 21 s on one H200.", "DD-RSH-CAM relaxation, with a search for lower states, in our DFT code, 4 runs (120 to 121 atoms): 16 to 32 s each on one H200.", "DD-RSH-CAM band edges of the host in our DFT code, 2 runs (15 atoms): 67 to 119 s each on 16 vCPUs (AMD EPYC, Intel Xeon).", "DD-RSH-CAM relaxation of the host's own cell in our DFT code (15 atoms): 44 s on 8 vCPUs (AMD EPYC).", "HSE06 single point of a reference in our DFT code (2 atoms): 5 s on 8 vCPUs (AMD EPYC).", "DD-RSH-CAM single point of a reference in our DFT code (2 atoms): 11 s on 8 vCPUs (Intel Xeon).", "r²SCAN single point, with a search for lower states, in our DFT code, 3 runs (120 to 121 atoms): 85 to 87 s each on 8 vCPUs (Intel Xeon).", "r²SCAN single point of a reference in our DFT code (2 atoms): 4 s on 8 vCPUs (AMD EPYC)."]}